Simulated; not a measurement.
{"formula": "Sr2Zr3O8", "space_group": "C2/m", "property": "point defect", "of": {"defect": "Zr vacancy", "site": ["Zr", "4h", 0, 0.2631, 0.5]}, "method": {"name": "HSE06 supercell at one k-point, with the atoms held where r²SCAN left them after a search in PBEsol, and corrected for its size", "program": "VASP 6.6.1, with our DFT code for the band gap and the permittivities, and pydefect 0.10.1 for the correction"}, "notes": ["The remaining notes are on the crystal's structure and ground state.", "The gap in r²SCAN is typically 20 to 30% too narrow, by our tests."], "caution": "Some of these results are doubtful; see the notes after them.", "values": {"stable_charges": null, "transition_levels": null}, "structure": {"cell": {"a": 11.857, "b": 6.581, "c": 5.492, "beta": 110.93}, "sites": [["Sr", "4i", 0.2801, 0, 0.842], ["Zr", "2a", 0, 0, 0], ["Zr", "4h", 0, 0.2631, 0.5], ["O", "4i", 0.0966, 0, 0.4079], ["O", "4i", 0.3972, 0, 0.5465], ["O", "8j", 0.1037, 0.2163, 0.8916]], "relaxed_in": "r²SCAN", "starting_structure": "a guess, made by putting other elements into a structure that a learned potential had relaxed, and scaling its cell"}, "ground_state": {"method": "r²SCAN", "program": "our DFT code", "energy_above_hull_meV_per_atom": 62, "magnetic_order": "none"}, "notes_on_the_results": {"notes": ["Charges from +4 to −4 were calculated, in a supercell of 65 atoms whose images lie 10.0 Å apart. There, at one mean-value k-point, away from Γ, VASP relaxed 84 defect structures with PBEsol, and then, with r²SCAN, the best at each charge that the defect held. A relaxation stops, often at its first step in the second functional, once it is predicted to gain under 4 meV more in the first or 8 meV in the second, and that gain is counted. One that runs out of steps may have up to 50 meV left. The size correction (after Kumagai and Oba) uses a static permittivity of 9.8 to 19.8 by axis. Of two sites it is on the one that is lowest at a charge of −4, by 0.55 eV in PBEsol. Its other charges were started only there, and on another site its levels may differ.", "VASP then ran HSE06 on nine of the defect's structures and on the perfect cell, with the atoms held. Those are the states that were stable in r²SCAN or might become so, and the hybrid hasn't tested any other charge. The valence-band top is the perfect cell's highest level, moved by r²SCAN's step from its k-point to the true top, and the gap of 5.5 eV is HSE06's by our DFT code.", "Its levels in HSE06 aren't settled, since not every run finished soundly.", "Counting from the valence-band top, the study from r²SCAN's energies, in the same gap, has (+3/+2) at 0.91 eV; (+2/+1) at 1.23 eV; (+1/−1) at 1.52 eV; (−1/−2) at 2.14 eV; (−2/−4) at 2.39 eV.", "These further numbers aren't settled. By HSE06's own states, at +3, +2, +1, 0, −1, −2, −3 and −4, (+3/+2) lies 0.83 eV above the valence-band top, (+2/+1) lies 1.29 eV above the valence-band top, (+1/0) lies 1.38 eV above the valence-band top, (0/−1) lies 1.59 eV above the valence-band top, (−1/−2) lies 2.26 eV above the valence-band top and (−2/−4) lies 2.47 eV above the valence-band top."], "on_the_method": {"known_error": "This sort of defect wasn't checked systematically, but donors' levels deeper than 0.1 eV were 0.3 eV from measured ones on average, and anion vacancies' 0.5 eV."}}, "run_times": {"this_property": ["Our DFT code, r²SCAN single point (13 atoms, 48 k-points): 6 s on 4 vCPUs (AMD EPYC).", "Our DFT code, HSE06 single point with band energies (13 atoms, 30 k-points, bands at 6 k-points): 82 s on 16 vCPUs (AMD EPYC).", "Our DFT code, r²SCAN single point with band energies (13 atoms, 100 k-points, bands at 4 k-points): 10 s on 4 vCPUs (AMD EPYC).", "Our DFT code, r²SCAN DFPT Γ-point phonons, permittivity and Born charges with their ground state (13 atoms, 48 k-points, further k-points of its own for the field's response): 20 s on 16 vCPUs (AMD EPYC).", "pydefect, finite-size charge corrections, 88 runs: 2 to 3 s each on 4 vCPUs, summing to 3.7 min.", "Its runs, timed or not, include those on the perfect crystal, and the semilocal search for the defect's structures."]}}